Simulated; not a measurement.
{"formula": "Nb3C2", "space_group": "Fddd", "property": "electric field gradients and quadrupole couplings", "method": {"name": "r²SCAN", "program": "dft", "known_error": "In our tests on 74 crystals, 83 quadrupole couplings of various elements lay typically 10% from the measured ones, and within 25% four times in five, though small ones can be far off."}, "notes": ["The gradients are for atoms at rest. Vzz is the tensor's principal value of largest size. A coupling is the size of eQVzz/h, for the isotope's tabulated quadrupole moment Q (Stone, IAEA, INDC(NDS)-0833, 2021). A site's number counts its element's sites in the structure's order."], "caution": "Some of these results are doubtful; see the notes after them.", "structure": {"origin_choice": 2, "cell": {"a": 6.24, "b": 8.922, "c": 18.857}, "sites": [["Nb", "16e", 0.3701, 0.125, 0.125], ["Nb", "32h", 0.122, 0.3684, 0.2059], ["C", "16g", 0.125, 0.125, 0.0432], ["C", "16g", 0.125, 0.125, 0.374]], "relaxed_in": "r²SCAN", "starting_structure": "a calculated one from the Alexandria database"}, "values": {"sites": {"Nb1": {"Vzz_1e21_V_per_m2": -4.45, "asymmetry": 0.79, "Vzz_axis": "along b (towards a neighbouring C)", "isotope": "93Nb", "quadrupole_coupling_size_MHz": 34.4, "highest_NQR_line_MHz": 5.44}, "Nb2": {"Vzz_1e21_V_per_m2": -4.43, "asymmetry": 0.5, "Vzz_axis": "towards a neighbouring C", "isotope": "93Nb", "quadrupole_coupling_size_MHz": 34.3, "highest_NQR_line_MHz": 5.59}, "C1": {"Vzz_1e21_V_per_m2": 0.29, "asymmetry": 0.14}, "C2": {"Vzz_1e21_V_per_m2": 0.43, "asymmetry": 0.39}}}, "ground_state": {"method": "r²SCAN", "program": "dft", "energy_above_hull_meV_per_atom": 19, "magnetic_order": "none"}, "notes_on_the_results": {"notes": ["By Löwdin's projections, Nb1's d orbitals hold 4.07 electrons, and dxy + dx²−y² − (dxz + dyz)/2 − dz² is +0.07, with z along the axis of Vzz; Nb2's d orbitals hold 4.06 electrons, and dxy + dx²−y² − (dxz + dyz)/2 − dz² is +0.08, with z along the axis of Vzz. These counts move charge from anions to cations, so they compare only between sites with like neighbours, and to about 0.03 electron. A positive imbalance makes Vzz more positive, but uneven p orbitals, which aren't counted, often outweigh it.", "At C1 and C2, a coarser mesh of k-points may change the gradient by up to a quarter, or by 0.04 × 10²¹ V/m² where it is small.", "The remaining notes are on the crystal's structure and ground state.", "Learned potentials relaxed some other structures of this formula and put them higher, and DFT didn't calculate them, so one may still be lower."]}, "run_times": {"this_property": ["r²SCAN single point with electric field gradients, 2 runs (20 atoms): 10 s (324 k-points) and 17 s (768 k-points) on 16 vCPUs (AMD EPYC).", "r²SCAN single point (20 atoms, 324 k-points): 10 s on 16 vCPUs (AMD EPYC).", "Together these used 9.9 vCPU-minutes."]}}